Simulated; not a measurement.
{"formula": "Co3W(PO4)6", "space_group": "P1", "property": "plasma frequency and Fermi velocity", "method": {"name": "r²SCAN+U (U = 2.3 eV on Co and 3 eV on W)", "program": "The DFT code and BoltzTraP2 26.3.1", "known_error": "In our tests on 28 metals, its plasma frequencies missed the measured ones by 13% in the median and were mostly too high, most of all in the magnets Fe and FeSn, at 1.7 and 2.6 times the measured."}, "notes": ["BoltzTraP2 interpolated the bands from 666 irreducible k-points. The sums over the Fermi surface are at 300 K, without spin–orbit coupling. The plasma frequency is Drude's, unscreened. All electrons are taken to have one mean free path λ, which isn't calculated. Correlations that make electrons heavier are left out.", "These figures depend on the U, and this method can leave a real Mott insulator metallic.", "These are the figures of the magnetic order that is given, and can change much with that order.", "The remaining notes are on the crystal's structure and ground state.", "r²SCAN+U can choose the wrong magnetic order, or give one to a crystal that really has none.", "With a U, an order of the d orbitals can distort a crystal far more than it really does."], "caution": "Some of these results are doubtful; see the notes after them.", "structure": {"cell": {"a": 8.41, "b": 8.426, "c": 8.687, "alpha": 89.92, "beta": 61.41, "gamma": 60.18}, "sites": [["Co", "1a", 0, 0, 0], ["Co", "1a", 0.0081, 0.4937, 0.4906], ["Co", "1a", 0.4323, 0.783, 0.3496], ["W", "1a", 0.4399, 0.279, 0.8412], ["P", "1a", 0.2108, 0.6778, 0.1789], ["P", "1a", 0.223, 0.6071, 0.664], ["P", "1a", 0.4996, 0.1069, 0.178], ["P", "1a", 0.5046, 0.8837, 0.6681], ["P", "1a", 0.9293, 0.3933, 0.1785], ["P", "1a", 0.9432, 0.1723, 0.6701], ["O", "1a", 0.0452, 0.6508, 0.3347], ["O", "1a", 0.0485, 0.6237, 0.6421], ["O", "1a", 0.0852, 0.871, 0.155], ["O", "1a", 0.107, 0.7612, 0.8398], ["O", "1a", 0.11, 0.9868, 0.5137], ["O", "1a", 0.1568, 0.3279, 0.9992], ["O", "1a", 0.2931, 0.9477, 0.8465], ["O", "1a", 0.333, 0.294, 0.336], ["O", "1a", 0.336, 0.5152, 0.9971], ["O", "1a", 0.3467, 0.4089, 0.6948], ["O", "1a", 0.3838, 0.6599, 0.2068], ["O", "1a", 0.4036, 0.6107, 0.5021], ["O", "1a", 0.4543, 0.954, 0.1961], ["O", "1a", 0.4828, 0.8931, 0.5029], ["O", "1a", 0.5236, 0.1493, 0.9956], ["O", "1a", 0.5459, 0.0446, 0.6912], ["O", "1a", 0.6899, 0.6925, 0.6437], ["O", "1a", 0.7151, 0.2437, 0.6979], ["O", "1a", 0.7156, 0.0341, 0.1612], ["O", "1a", 0.7611, 0.5918, 0.1936], ["O", "1a", 0.8746, 0.2505, 0.1598], ["O", "1a", 0.9146, 0.1442, 0.8531], ["O", "1a", 0.9575, 0.376, 0.339], ["O", "1a", 0.9787, 0.3333, 0.6403]], "relaxed_in": "r²SCAN+U (U = 2.3 eV on Co and 3 eV on W)", "starting_structure": "a calculated one from the Materials Project"}, "values": {"plasma_frequency_eV": 0.23, "rms_fermi_velocity_1e5_m_per_s": 0.43, "resistivity_times_mean_free_path_1e-16_ohm_m2": 458, "lowest_plasma_frequency_eV": 0.14, "highest_plasma_frequency_eV": 0.33, "resistivity_times_mean_free_path_along_best_axis_1e-16_ohm_m2": 237, "resistivity_times_mean_free_path_along_worst_axis_1e-16_ohm_m2": null, "spin_polarisation_of_current_percent": -100}, "ground_state": {"method": "r²SCAN+U", "program": "dft", "energy_above_hull_meV_per_atom": 117, "magnetic_order": "ferrimagnetic", "kind_of_order_is_decided_in_this_method": false}, "notes_on_the_results": {"notes": ["The plasma frequency is 0.33 eV at 11° from the normal to the ab plane, 0.16 at 10° from [110] and 0.14 at 12° from [1−10], with a root mean square of 0.23.", "The resistivity times λ is 237 × 10⁻¹⁶ Ω m² at 12° from the normal to the ab plane, 723 at 9° from [110] and 1100 at 10° from [1−10], with a harmonic mean of 458. A product of over 999 isn't given as a value, since it is only rough, and the k-mesh's noise can make it far too low.", "The mean plasma frequency is 0.00 eV for the majority spin and 0.23 eV for the minority spin, which add in squares. In these sums the two spins have 0.00 and 0.14 states per eV and atom. With one relaxation time, the current's spin polarisation is 100%, in favour of the minority spin.", "A plasma frequency under 0.2 eV may be mostly the k-mesh's noise.", "In this method it has few carriers, whose number rests on a slight overlap of the bands, so these figures are only rough.", "The remaining notes are on the crystal's structure and ground state.", "The crystal's relaxation began in space group R3 with 34 atoms in the primitive cell, and didn't keep that symmetry.", "The crystal comes out as a metal with its U, which suits insulators: a U favours moments, and an order of charges or orbitals that would open a gap can be missed."]}, "run_times": {"this_property": ["r²SCAN+U single point with band energies, 6 runs (34 atoms, 6×6×6 k-mesh, spin-polarised): from 3.8 min (bands at 106 k-points) to 5.8 min (bands at 320 k-points) on 16 vCPUs (AMD EPYC), summing to 29 min.", "BoltzTraP2, band interpolation and Boltzmann transport, 3 runs (34 atoms, 10 bands): from 4 s (106 irreducible k-points) to 6 s (666 irreducible k-points) on 4 vCPUs (AMD EPYC), summing to 14 s.", "Together these used 7.6 vCPU-hours."]}}